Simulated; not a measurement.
{"formula": "Rb5KBi2", "space_group": "P-6m2", "property": "electric field gradients and quadrupole couplings", "method": {"name": "r²SCAN+rVV10", "program": "dft", "known_error": "In our tests on 74 crystals, 83 quadrupole couplings of various elements lay typically 10% from the measured ones, and within 25% four times in five, though small ones can be far off."}, "notes": ["The gradients are for atoms at rest. Vzz is the tensor's principal value of largest size. A coupling is the size of eQVzz/h, for the isotope's tabulated quadrupole moment Q (Stone, IAEA, INDC(NDS)-0833, 2021, and for Bi arXiv:2503.19488). A site's number counts its element's sites in the structure's order. The gradients are calculated with harder PAW data than usual, which can change the gradients at elements other than Bi by about a tenth.", "Spin–orbit coupling is left out, which can move the gradients at and beside Bi. In our tests it moved some heavy elements' by next to nothing, and Bi's in Bi₂Se₃ by over half.", "The remaining notes are on the crystal's structure and ground state.", "Without spin–orbit coupling, the gap in r²SCAN+rVV10 of a compound of Pb, Bi or Po can be far wider than the real one, as it is in PbTe and Bi₂Te₃.", "With spin–orbit coupling a gap in r²SCAN+rVV10 is usually too narrow, so it needn't be nearer the real one than the gap without."], "values": {"sites": {"Rb1": {"Vzz_1e21_V_per_m2": 8.43, "asymmetry": 0.0, "isotope": "87Rb", "quadrupole_coupling_size_MHz": 27.2, "highest_NQR_line_MHz": 13.6}, "Rb2": {"Vzz_1e21_V_per_m2": -2.16, "asymmetry": 0.0, "isotope": "87Rb", "quadrupole_coupling_size_MHz": 6.97, "highest_NQR_line_MHz": 3.49}, "Rb3": {"Vzz_1e21_V_per_m2": -2.27, "asymmetry": 0.0, "isotope": "87Rb", "quadrupole_coupling_size_MHz": 7.32, "highest_NQR_line_MHz": 3.66}, "K": {"Vzz_1e21_V_per_m2": 3.28, "asymmetry": 0.0, "isotope": "39K", "quadrupole_coupling_size_MHz": 4.78, "highest_NQR_line_MHz": 2.39}, "Bi1": {"Vzz_1e21_V_per_m2": 10.8, "asymmetry": 0.0, "Vzz_axis": "along c (towards a neighbouring Rb)", "isotope": "209Bi", "quadrupole_coupling_size_MHz": 110, "highest_NQR_line_MHz": 18.4}, "Bi2": {"Vzz_1e21_V_per_m2": 2.7, "asymmetry": 0.0, "Vzz_axis": "along c (towards a neighbouring Rb)", "isotope": "209Bi", "quadrupole_coupling_size_MHz": 27.5, "highest_NQR_line_MHz": 4.59}}}, "structure": {"cell": {"a": 6.319, "c": 11.354}, "sites": [["Rb", "1a", 0, 0, 0], ["Rb", "2h", "1/3", "2/3", 0.3335], ["Rb", "2i", "2/3", "1/3", 0.1664], ["K", "1b", 0, 0, 0.5], ["Bi", "1c", "1/3", "2/3", 0], ["Bi", "1f", "2/3", "1/3", 0.5]], "relaxed_in": "r²SCAN+rVV10", "starting_structure": "a calculated one from the Open Quantum Materials Database"}, "ground_state": {"method": "r²SCAN+rVV10", "program": "dft", "energy_above_hull_meV_per_atom": 4, "magnetic_order": "none"}, "notes_on_the_results": {"notes": ["By Löwdin's projections, Bi1's p orbital along the axis of Vzz holds 1.55 electrons, and the two across it 1.59 each on average; Bi2's p orbital along the axis of Vzz holds 1.55 electrons, and the two across it 1.57 each on average. These counts move charge from anions to cations, so they compare only between sites with like neighbours, and to about 0.03 electron. In our tests an imbalance of under 0.2 electron followed the gradient poorly.", "The remaining notes are on the crystal's structure and ground state.", "Spin–orbit coupling takes the ground state's density of states at the Fermi level from 0.00 to 0.84 per eV per atom."]}, "run_times": {"this_property": ["r²SCAN+rVV10 single point with electric field gradients (8 atoms, 144 k-points, 800 eV cutoff): 83 s on 4 vCPUs (Intel Xeon).", "r²SCAN+rVV10 single point (8 atoms, 144 k-points): 36 s on 4 vCPUs (Intel Xeon).", "Together these used 7.9 vCPU-minutes."]}}